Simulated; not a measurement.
{"formula": "Ni15CuAl4", "space_group": "P4/mmm", "property": "plasma frequency and Fermi velocity", "method": {"name": "r²SCAN", "program": "The DFT code and BoltzTraP2 26.3.1", "known_error": "In our tests on 28 metals, its plasma frequencies missed the measured ones by 13% in the median and were mostly too high, most of all in the magnets Fe and FeSn, at 1.7 and 2.6 times the measured."}, "notes": ["BoltzTraP2 interpolated the bands from 630 irreducible k-points. The sums over the Fermi surface are at 300 K, without spin–orbit coupling. The plasma frequency is Drude's, unscreened. All electrons are taken to have one mean free path λ, which isn't calculated. Correlations that make electrons heavier are left out.", "These are the figures of the magnetic order that is given, and can change much with that order.", "The remaining notes are on the crystal's structure and ground state.", "r²SCAN can give a metal moments that are too large, or that the real one lacks, and can choose the wrong order."], "values": {"plasma_frequency_eV": 3.67, "rms_fermi_velocity_1e5_m_per_s": 3.07, "resistivity_times_mean_free_path_1e-16_ohm_m2": 13.2, "lowest_plasma_frequency_eV": 3.06, "highest_plasma_frequency_eV": 3.94, "resistivity_times_mean_free_path_along_best_axis_1e-16_ohm_m2": 11.3, "resistivity_times_mean_free_path_along_worst_axis_1e-16_ohm_m2": 19.7, "spin_polarisation_of_current_percent": 20}, "structure": {"cell": {"a": 3.522, "c": 17.601}, "sites": [["Ni", "1a", 0, 0, 0], ["Ni", "2e", 0, 0.5, 0.5], ["Ni", "2g", 0, 0, 0.1993], ["Ni", "2g", 0, 0, 0.3997], ["Ni", "4i", 0, 0.5, 0.0989], ["Ni", "4i", 0, 0.5, 0.2993], ["Cu", "1c", 0.5, 0.5, 0], ["Al", "2h", 0.5, 0.5, 0.1989], ["Al", "2h", 0.5, 0.5, 0.3999]], "relaxed_in": "r²SCAN", "starting_structure": "a calculated one from the Alexandria database"}, "ground_state": {"method": "r²SCAN", "program": "dft", "energy_above_hull_meV_per_atom": 16, "magnetic_order": "ferromagnetic"}, "notes_on_the_results": {"notes": ["The plasma frequency is 3.94 eV in the ab plane and 3.06 along c, with a root mean square of 3.67.", "The resistivity times λ is 11.3 × 10⁻¹⁶ Ω m² in the ab plane and 19.7 along c, with a harmonic mean of 13.2.", "The mean plasma frequency is 2.84 eV for the majority spin and 2.33 eV for the minority spin, which add in squares. In these sums the two spins have 0.12 and 0.47 states per eV and atom, with root-mean-square velocities of 5.25 and 2.18 × 10⁵ m/s. With one relaxation time, the current's spin polarisation is 20%, in favour of the majority spin."]}, "run_times": {"this_property": ["r²SCAN single point with band energies, 13 runs (20 atoms, 968 k-points, spin-polarised): from 49 s (bands at 56 k-points) to 2.1 min (bands at 160 k-points) on 16 vCPUs, summing to 16 min.", "BoltzTraP2, band interpolation and Boltzmann transport, 4 runs (20 atoms): from 8 s (37 bands, 56 irreducible k-points) to 16 s (39 bands, 630 irreducible k-points) on 4 vCPUs (AMD EPYC), summing to 44 s.", "Together these used 4.2 vCPU-hours."]}}